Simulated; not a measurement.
{"material": "amorphous SiO₂/largely crystalline HfO₂ with an oxide layer of 75% Be and 25% Li", "family": "dipole layers between amorphous silica and largely crystalline hafnia", "design": {"dopant": "Li", "codopant": "Be", "share": 75}, "added_cations_1e14_per_cm2": {"Be": 5.44, "Li": 1.81}, "method": "Learned potentials made this structure. NEP89 quenched the two films, and PET-MAD relaxed them, and then, with every mass set to 25 u, melted the middle of the stack at 5000 K, held it at 3200 K for 4.5 ps, cooled it to 1400 K in 9 ps and then to 100 K, and relaxed it. r²SCAN at 500 eV (PAW, Γ point, dipole correction) then relaxed it for up to 12 steps, towards 0.12 eV/Å. Atoms tagged 0 stayed where the potentials put them, and those tagged 2 moved as one body. The undoped stacks' and crystalline oxides' values were calculated beforehand in the DFT code, with the same PAW files. A threshold shift is the vacuum step of a blank, which is the same stack with a layer of HfO₂, less this stack's.", "check_against_measurements": "This method missed its check: for six elements, differences between mean shifts were 0.32 V off, where 0.25 was allowed and predicting no change gives 0.44. That supports a large change's direction, and not its size. The other quantities are unchecked. No measured shift was compared for Be. No measured shift was compared for Li.", "limits": "There is no silicon channel, gate metal or fixed charge, and the layer was put at the interface by hand. The potentials have no explicit long-range electrostatics. PET-MAD's energies favour large dipoles more than r²SCAN's do, so it probably exaggerates differences between layers. The slab's free faces can set its gap. The melt's height is fixed by an assumed volume for each oxide, which the added thickness mostly repeats.", "note": "This is one small glass. Its step scatters from glass to glass by 0.6 to 1.2 V, depending on the layer, so only the mean of many is a prediction. A state's shares are as the DFT code divides it among the atoms, and another division would give other shares.", "zero_of_the_shifts": "The blank only adds HfO₂ to HfO₂, which should shift nothing, yet its vacuum step lies 0.26 ± 0.05 V from that of the stack with no layer, for an unknown cause. So the zero of these shifts is unsure by about that much, and those from the blank were mostly more negative than the measured ones. This layer's mean shift is negative from the blank and positive from the stack with no layer, so the calculation doesn't show which way it moves a threshold.", "threshold_shift_of_all_cells_V": {"mean": -0.21, "standard_error": 0.079, "cells": 128, "mean_from_the_stack_with_no_layer": 0.055}, "r2SCAN": {"vacuum_step_hafnia_less_silica_eV": -0.591, "slab_gap_eV": 4.551, "highest_filled_state_shares": {"O": 0.95, "Si": 0.0, "Hf": 0.04, "Be": 0.0, "Li": 0.0}, "lowest_empty_state_shares": {"O": 0.4, "Si": 0.0, "Hf": 0.6, "Be": 0.0, "Li": 0.0}, "threshold_shift_V": -1.795, "largest_force_left_eV_per_angstrom": 0.109, "dopants": {"Be": {"effective_coordination_number": 2.89, "oxygen_bond_angstrom": 1.546, "share_of_its_oxygens_on_Si": 0.71, "share_of_its_oxygens_on_Hf": 0.29}, "Li": {"effective_coordination_number": 3.21, "oxygen_bond_angstrom": 1.967, "share_of_its_oxygens_on_Si": 0.71, "share_of_its_oxygens_on_Hf": 0.29}}, "Si_O_Si_bridges": 41, "oxygens_on_one_Si": 14, "O_O_bonds": 0}, "structure_from_the_learned_potentials": {"cell_angstrom": [10.5, 10.5, 28.0], "elements": "O Si Si Si O O O Si O O O Si Si O Si O Si Si Si O Si O O Si O O O Si Si O O O O O Si O O Si O O Si O O O O Si O O Si O O O O Si O Si O O O Si Si O O Si O O O O O O O O Hf O O Hf O O O O Hf O O Hf Hf O Hf O O O Hf O Hf O O O O O Hf O Hf O O O Hf O O Hf O O Hf Hf O O Hf O O O O Hf Hf O O O O Hf O Hf O O Hf O O O Hf O O O Hf O Hf O O Hf Be O Be Be O O O Li O Be Li Be O Be O", "tags": "111000111110010001101110010110011100010110000011001010110000011100100001212122111212211222111112212121112212111121222211221111222212112222221121111111111111111", "positions_angstrom": [[5.574, 0.17, 15.246], [3.494, 4.513, 11.388], [6.394, 7.342, 9.351], [1.159, 3.825, 6.143], [6.919, 7.622, 6.158], [6.469, 1.469, 6.38], [10.438, 4.079, 10.008], [5.444, 3.204, 13.196], [9.861, 10.195, 17.766], [5.826, 1.732, 12.71], [3.162, 8.677, 11.288], [8.874, 3.632, 6.468], [10.361, 4.846, 8.643], [6.177, 9.602, 12.986], [3.841, 4.795, 5.946], [1.033, 4.197, 7.729], [7.846, 0.888, 7.057], [8.198, 1.322, 10.113], [4.199, 9.414, 10.275], [4.77, 3.497, 5.547], [5.941, 5.914, 11.889], [9.804, 1.075, 9.95], [10.256, 5.751, 14.836], [8.081, 8.376, 7.042], [1.217, 0.791, 8.379], [6.299, 4.399, 12.474], [1.856, 8.238, 7.56], [7.113, 10.171, 15.63], [0.42, 10.496, 9.54], [8.982, 2.022, 6.761], [10.392, 9.069, 9.012], [4.339, 5.865, 11.501], [5.43, 8.399, 10.072], [6.179, 6.988, 13.004], [2.26, 1.358, 7.277], [3.602, 4.779, 7.545], [3.718, 9.927, 8.77], [9.177, 1.358, 14.079], [2.317, 4.683, 5.354], [8.084, 2.762, 10.767], [6.115, 0.353, 11.934], [7.567, 8.204, 8.601], [1.594, 2.268, 6.128], [10.159, 4.002, 5.516], [4.715, 6.122, 5.625], [6.066, 3.047, 6.43], [1.922, 4.446, 11.577], [7.495, 0.257, 11.125], [0.318, 7.854, 8.036], [0.245, 6.421, 8.809], [1.463, 9.604, 13.104], [8.157, 9.908, 6.501], [1.351, 0.143, 10.839], [4.162, 3.597, 8.488], [10.035, 0.631, 12.855], [2.71, 8.559, 12.882], [7.372, 3.883, 5.906], [3.384, 2.216, 8.089], [7.768, 0.681, 8.643], [3.17, 9.232, 7.393], [5.41, 7.195, 6.634], [3.987, 3.784, 10.044], [6.78, 6.252, 10.499], [1.11, 0.531, 12.431], [5.585, 6.609, 8.15], [2.811, 0.039, 6.5], [4.807, 0.232, 10.978], [9.612, 7.793, 6.915], [8.996, 4.578, 7.791], [4.389, 8.449, 6.703], [5.712, 3.369, 8.002], [3.804, 9.015, 13.931], [4.311, 0.06, 22.217], [5.14, 6.488, 17.68], [5.784, 0.061, 20.832], [3.058, 10.403, 18.492], [3.019, 8.817, 22.59], [8.304, 7.059, 20.638], [10.169, 1.694, 15.306], [7.351, 5.373, 18.937], [0.523, 1.558, 17.082], [8.307, 3.56, 20.639], [1.732, 8.665, 18.972], [4.311, 3.56, 22.22], [6.895, 5.313, 21.124], [4.256, 8.884, 18.378], [1.98, 6.074, 14.932], [5.778, 7.061, 20.83], [0.212, 1.81, 22.64], [0.212, 8.811, 22.643], [7.318, 7.151, 17.928], [2.322, 5.293, 18.93], [7.987, 3.478, 18.506], [7.204, 8.938, 18.928], [1.807, 1.703, 19.008], [3.058, 0.061, 20.632], [5.459, 8.809, 22.645], [2.028, 7.143, 16.779], [9.563, 3.56, 22.221], [1.539, 4.236, 14.135], [1.645, 5.315, 21.118], [1.758, 10.376, 16.928], [6.94, 3.489, 16.835], [4.205, 1.393, 17.817], [1.648, 1.812, 21.117], [0.527, 7.064, 20.827], [3.899, 5.693, 15.136], [6.898, 1.81, 21.125], [7.286, 6.12, 16.088], [6.968, 1.861, 19.067], [8.899, 7.181, 15.21], [0.494, 8.582, 17.204], [5.783, 3.561, 20.833], [1.593, 3.211, 16.921], [1.648, 8.813, 21.116], [0.532, 0.062, 20.827], [0.21, 5.312, 22.643], [5.457, 5.312, 22.646], [9.466, 2.223, 18.203], [2.857, 3.43, 18.381], [9.561, 7.061, 22.22], [8.309, 0.054, 20.64], [4.486, 3.783, 17.276], [8.334, 2.561, 13.498], [9.868, 4.274, 12.493], [8.178, 0.178, 18.585], [3.056, 3.563, 20.636], [9.566, 0.058, 22.219], [8.27, 5.313, 22.594], [8.272, 1.813, 22.595], [5.558, 2.039, 16.534], [3.016, 5.317, 22.589], [8.213, 0.126, 14.554], [8.484, 8.026, 13.495], [6.897, 8.811, 21.123], [3.052, 7.07, 20.634], [0.531, 3.563, 20.828], [3.02, 1.814, 22.589], [4.308, 7.062, 22.218], [5.46, 1.81, 22.646], [3.289, 7.133, 18.429], [9.29, 7.363, 17.434], [8.27, 8.81, 22.596], [5.463, 5.165, 16.161], [0.39, 4.442, 11.403], [10.459, 8.469, 15.327], [7.049, 8.214, 13.069], [5.037, 9.751, 14.097], [3.884, 3.553, 12.696], [7.315, 8.66, 16.09], [7.201, 0.728, 16.881], [0.759, 2.46, 9.716], [5.38, 3.234, 14.809], [2.226, 3.285, 13.132], [10.012, 9.187, 13.613], [0.01, 4.561, 13.88], [2.103, 7.119, 13.285], [8.63, 3.293, 12.166], [1.891, 1.847, 12.781]]}, "structure_after_r2SCAN": {"cell_angstrom": [10.5, 10.5, 28.0], "elements": "O Si Si Si O O O Si O O O Si Si O Si O Si Si Si O Si O O Si O O O Si Si O O O O O Si O O Si O O Si O O O O Si O O Si O O O O Si O Si O O O Si Si O O Si O O O O O O O O Hf O O Hf O O O O Hf O O Hf Hf O Hf O O O Hf O Hf O O O O O Hf O Hf O O O Hf O O Hf O O Hf Hf O O Hf O O O O Hf Hf O O O O Hf O Hf O O Hf O O O Hf O O O Hf O Hf O O Hf Be O Be Be O O O Li O Be Li Be O Be O", "tags": "111000111110010001101110010110011100010110000011001010110000011100100001212122111212211222111112212121112212111121222211221111222212112222221121111111111111111", "positions_angstrom": [[5.644, 0.22, 15.255], [3.529, 4.542, 11.382], [6.398, 7.342, 9.349], [1.159, 3.825, 6.143], [6.919, 7.622, 6.158], [6.469, 1.469, 6.38], [10.454, 4.082, 10.008], [5.479, 3.228, 13.199], [9.952, 10.265, 17.76], [5.847, 1.756, 12.7], [3.189, 8.702, 11.306], [8.874, 3.632, 6.468], [10.361, 4.846, 8.643], [6.226, 9.628, 13.002], [3.841, 4.795, 5.946], [1.033, 4.197, 7.729], [7.846, 0.888, 7.057], [8.209, 1.33, 10.113], [4.218, 9.425, 10.276], [4.77, 3.497, 5.547], [5.984, 5.932, 11.886], [9.81, 1.074, 9.943], [10.317, 5.779, 14.846], [8.081, 8.376, 7.042], [1.217, 0.791, 8.379], [6.336, 4.417, 12.473], [1.856, 8.238, 7.56], [7.182, 10.224, 15.643], [0.423, 10.496, 9.541], [8.982, 2.022, 6.761], [10.392, 9.069, 9.012], [4.386, 5.887, 11.488], [5.436, 8.4, 10.064], [6.229, 7.013, 12.99], [2.26, 1.358, 7.277], [3.602, 4.779, 7.545], [3.718, 9.927, 8.77], [9.237, 1.401, 14.083], [2.317, 4.683, 5.354], [8.113, 2.773, 10.77], [6.14, 0.368, 11.941], [7.567, 8.204, 8.601], [1.594, 2.268, 6.128], [10.159, 4.002, 5.516], [4.715, 6.122, 5.625], [6.066, 3.047, 6.43], [1.958, 4.512, 11.546], [7.511, 0.264, 11.12], [0.318, 7.854, 8.036], [0.245, 6.421, 8.809], [1.51, 9.645, 13.118], [8.157, 9.908, 6.501], [1.36, 0.145, 10.833], [4.162, 3.597, 8.488], [10.074, 0.672, 12.843], [2.76, 8.602, 12.908], [7.372, 3.883, 5.906], [3.384, 2.216, 8.089], [7.768, 0.681, 8.643], [3.17, 9.232, 7.393], [5.41, 7.195, 6.634], [4.017, 3.793, 10.045], [6.816, 6.261, 10.489], [1.144, 0.556, 12.422], [5.585, 6.609, 8.15], [2.811, 0.039, 6.5], [4.839, 0.24, 10.975], [9.612, 7.793, 6.915], [8.996, 4.578, 7.791], [4.389, 8.449, 6.703], [5.712, 3.369, 8.002], [3.854, 9.082, 13.944], [4.427, 0.121, 22.218], [5.217, 6.544, 17.68], [5.899, 0.122, 20.833], [3.142, 10.458, 18.486], [3.134, 8.878, 22.59], [8.42, 7.12, 20.638], [10.257, 1.737, 15.286], [7.431, 5.435, 18.941], [0.62, 1.615, 17.071], [8.423, 3.621, 20.64], [1.818, 8.718, 18.967], [4.427, 3.621, 22.22], [7.011, 5.374, 21.124], [4.332, 8.939, 18.379], [2.056, 6.098, 14.96], [5.894, 7.122, 20.83], [0.328, 1.871, 22.641], [0.328, 8.872, 22.643], [7.392, 7.219, 17.945], [2.414, 5.344, 18.927], [8.086, 3.546, 18.504], [7.302, 9.008, 18.932], [1.889, 1.757, 18.997], [3.174, 0.122, 20.632], [5.575, 8.87, 22.646], [2.098, 7.183, 16.779], [9.679, 3.621, 22.221], [1.604, 4.264, 14.123], [1.761, 5.376, 21.119], [1.842, 10.428, 16.916], [7.035, 3.545, 16.83], [4.285, 1.447, 17.823], [1.764, 1.873, 21.117], [0.643, 7.125, 20.828], [3.97, 5.719, 15.155], [7.014, 1.871, 21.126], [7.371, 6.174, 16.104], [7.069, 1.931, 19.061], [8.977, 7.223, 15.227], [0.573, 8.641, 17.198], [5.899, 3.622, 20.833], [1.714, 3.263, 16.905], [1.763, 8.874, 21.116], [0.648, 0.123, 20.827], [0.326, 5.373, 22.643], [5.572, 5.373, 22.646], [9.562, 2.297, 18.178], [2.953, 3.478, 18.382], [9.677, 7.122, 22.22], [8.425, 0.115, 20.64], [4.598, 3.837, 17.308], [8.374, 2.591, 13.499], [9.922, 4.295, 12.495], [8.275, 0.245, 18.588], [3.172, 3.624, 20.636], [9.682, 0.119, 22.219], [8.386, 5.374, 22.594], [8.388, 1.874, 22.595], [5.646, 2.1, 16.554], [3.132, 5.378, 22.59], [8.285, 0.168, 14.566], [8.532, 8.053, 13.505], [7.013, 8.872, 21.123], [3.168, 7.131, 20.634], [0.647, 3.624, 20.828], [3.136, 1.875, 22.589], [4.424, 7.124, 22.218], [5.576, 1.871, 22.646], [3.365, 7.191, 18.428], [9.365, 7.434, 17.44], [8.386, 8.871, 22.596], [5.554, 5.22, 16.18], [0.43, 4.471, 11.393], [10.533, 8.52, 15.323], [7.096, 8.24, 13.082], [5.103, 9.79, 14.129], [3.92, 3.581, 12.691], [7.379, 8.713, 16.096], [7.288, 0.782, 16.887], [0.772, 2.452, 9.748], [5.433, 3.256, 14.81], [2.278, 3.3, 13.141], [10.054, 9.218, 13.615], [0.084, 4.608, 13.874], [2.172, 7.156, 13.316], [8.678, 3.315, 12.169], [1.928, 1.881, 12.733]]}, "run_times": ["melt and quench of 2 cells with the learned potential PET-MAD, 64 runs (159 atoms): 2,230 to 5,603 s each on 4 vCPUs (AMD EPYC, Intel Xeon).", "r²SCAN relaxation, 128 runs (159 atoms): 107 to 1,411 s each on 16 vCPUs (AMD EPYC, Intel Xeon).", "HSE06 single point, 4 runs (159 atoms): 487 to 757 s each on 16 vCPUs (AMD EPYC, Intel Xeon)."]}